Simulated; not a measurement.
{"property": "migration barrier of a dopant or an impurity", "host": "CdTe", "host_structure": "zinc-blende", "guest": "La", "defect": "interstitial La", "charge": 3, "unpaired_electrons": 0, "choice_of_charge": "Only this charge was tried. It needn't be the stable one at a given Fermi level.", "definition": "The highest point of the lowest path that was found on which the guest can travel without end in at least one direction, counted from the defect's lowest form (a form is a relaxed local minimum), at a fixed charge and spin. As for diffusion in equilibrium, the path needn't pass through that form, though a guest that starts there has to get out of it first. The guest may take a host atom's site while that atom stays beside it (within 3.3 Å for the lowest form, unless the path has a lower one, and about 4.7 Å on the way, or 0.3 Å more in the larger cell). It leaves out the energy to form the defect, and any trapping at others.", "method": "Plane-wave PAW DFT in our DFT code, on the host's r²SCAN lattice, with the supercell fixed and all atoms free. Forms were relaxed from many starts and joined by climbing-image elastic bands, in r²SCAN at 420 eV, in 64 sites with 2×2×2 k-points. The search then went on from its low forms and hops in 128 sites with one mean-value k-point. In all it took 56 relaxations and 32 bands in r²SCAN. r²SCAN's barrier is from single points on the deciding structures, at 520 eV with 2×2×2 k-points. HSE06's adds to each of those the change from r²SCAN to HSE06 in the 64-site cell, where both relaxed the forms and the bands. HSE06 had no search of its own. The barrier has no spin polarisation. Single points at 420 eV, with the searches' k-points, then tested the lowest form and the highest saddle against r²SCAN's triplet and, if that lay under 2.5 eV above, against a start with opposite spins. Warnings about magnetism can come from those. A charged cell has a uniform background, and no correction, which would nearly cancel in a barrier. There is no zero-point, thermal, spin–orbit or added dispersion term.", "known_errors": "Against measured barriers of interstitials, r²SCAN missed 13 in covalent semiconductors, mostly silicon, by 0.11 eV on average (at worst 0.75 too low); 5 of H, Li and He in TiO₂, SnO₂ and In₂O₃ by 0.42 eV on average (at worst 1.15 too low); and 10 loosely measured ones, most in nitrides, by 0.43 eV on average (at worst 1.15 too low). HSE06 did about as well. None was of a halogen or in HfO₂, ZrO₂ or Al₂O₃, and a measured barrier can include trapping or be along a harder direction. The search can miss a lower form or path. A second one, with other random starts and twice the effort, moved 3 of 97 barriers by over 0.1 eV. VASP, on the same structures, came within 0.02 eV of 18 r²SCAN barriers of closed-shell defects in hosts with a gap, on average, and 0.11 at worst.", "migration_barrier_eV": {"r2SCAN": 0.58, "HSE06": 0.65}, "r2SCAN_barrier_is_for_travel": "in all three dimensions", "directions": {"about": "These are r²SCAN's as relaxed, and those by extent count from form A. Directions and planes are in the conventional cell, and stand for their equivalents, which together may span more dimensions than one path does. All but the lowest had a lighter search, and so are upper bounds.", "r2SCAN_barriers_by_extent_of_travel_eV": {"in all three dimensions": 0.61}}, "path": {"about": "Structures and energies here are r²SCAN's as relaxed, before the final single points, and energies count from form A. A letter stands for all of a form's copies by symmetry, and a hop may be taken either way. Up to five of the lowest forms are listed, with those on the path. Other atoms than those named may lie well off their sites.", "forms": {"A": {"r2SCAN_energy_eV": 0.0, "is": "La between the sites. Nearest to the guest are 6 Te at 3.24 Å and 4 Cd at 3.27 to 3.28 Å."}, "B": {"r2SCAN_energy_eV": 0.51, "is": "La on a site of Cd, with a displaced Cd atom 3.7 Å from it. Nearest to the guest are 4 Te at 3.06 to 3.14 Å and 1 Cd at 3.67 Å."}, "C": {"r2SCAN_energy_eV": 0.52, "is": "La between the sites. Nearest to the guest are 4 Te at 3.00 Å and 6 Cd at 3.55 to 3.57 Å."}}, "hops": [{"hop": 1, "between": ["A", "B"], "largest_moves": "Cd by 3.1 Å and La by 2.7 Å", "r2SCAN_energies_along_it_eV": [0.0, 0.17, 0.41, 0.39, 0.61, 0.6, 0.54], "is_the_highest": true}], "a_sequence_of_hops_that_repeats": [1, 1], "at_the_highest_saddle": "Nearest to the guest are 3 Te at 3.05 to 3.13 Å and 1 Te at 3.50 Å."}, "r2SCAN_as_relaxed_by_sites_in_the_supercell_eV": {"64": 0.62, "128": 0.61, "64, for the larger cell's form and saddle": 0.62}, "structures": {"about": "The cells are the host's r²SCAN ones. The atoms are those within 4.5 Å of the guest, in Å from it, as r²SCAN relaxed them. The saddle needn't lie beside the lowest form.", "space_group": "F-43m (216)", "conventional_cell_ang": [[6.557, 0.0, 0.0], [0.0, 6.557, 0.0], [0.0, 0.0, 6.557]], "supercell_ang": [[0.0, 13.115, 13.115], [13.115, 0.0, 13.115], [13.115, 13.115, 0.0]], "lowest_form": ["La 0.00 0.00 0.00", "Te 0.00 3.24 0.00", "Te 0.00 0.00 3.24", "Te 3.24 0.00 0.00", "Te 0.00 0.00 -3.24", "Te -3.24 0.00 0.00", "Te -0.01 -3.24 -0.01", "Cd -1.88 1.89 1.90", "Cd -1.89 -1.89 -1.90", "Cd 1.91 1.89 -1.89", "Cd 1.90 -1.90 1.88"], "highest_saddle": ["La 0.00 0.00 0.00", "Te -2.61 1.06 1.16", "Te 1.08 -2.62 1.14", "Te 1.23 1.19 -2.63", "Te -2.05 -2.08 -1.93", "Cd -0.85 2.63 2.79", "Cd 2.66 -0.88 2.78", "Cd -0.59 -0.62 -3.88", "Cd 2.85 2.81 -0.54", "Te 0.85 4.08 0.97", "Te 4.13 0.82 0.98", "Te 0.88 0.85 4.19"]}, "warnings_in_any_run_including_those_set_aside": {"cutoff_below_recommended": "The cutoff of 420 eV is below the recommended 500 eV.", "neb_end_point": "The last end point is roughly 0.005 eV above its minimum, with a residual force of 0.0343 eV/Å, so the barrier from this end point is underestimated.", "lost_moment": "An atom or the cell lost its initial magnetic moment."}, "run_times": ["a first look at one charge, with several r²SCAN relaxations side by side, in our DFT code (65 atoms): 1,474 s on 16 vCPUs (AMD EPYC).", "a stretch of the search, which is many r²SCAN relaxations and elastic bands, in our DFT code, 7 runs (65 to 129 atoms): 595 to 7,967 s each on 16 vCPUs (AMD EPYC, Intel Xeon).", "r²SCAN single point, in our DFT code, 2 runs (65 atoms): 129 to 728 s each on 16 vCPUs (AMD EPYC, Intel Xeon).", "r²SCAN single point, at the higher cutoff and on the finer mesh, in our DFT code, 2 runs (129 atoms): 432 to 585 s each on 16 vCPUs (Intel Xeon).", "relaxations in r²SCAN and then in HSE06, in our DFT code (65 atoms): 998 s on 16 vCPUs (Intel Xeon).", "elastic bands in r²SCAN and then in HSE06, with their ends' relaxations, in our DFT code (65 atoms): 5,937 s on 60 vCPUs (Intel Xeon).", "HSE06 single point, in our DFT code (65 atoms): 1,642 s on 16 vCPUs (Intel Xeon).", "r²SCAN single points that test a closed shell against spin-polarised states, in our DFT code (129 atoms): 1,669 s on 16 vCPUs (Intel Xeon).", "r²SCAN and HSE06 single points that test a closed shell against spin-polarised states, in our DFT code, 2 runs (65 atoms): 7,136 to 7,430 s each on 16 vCPUs (Intel Xeon)."]}